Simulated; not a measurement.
{"formula": "Sc3TaIr4", "space_group": "I4/mmm", "property": "relaxed structure and formation energy", "method": {"name": "r²SCAN", "program": "our DFT code", "known_error": "On alloys and other crystals with few anions or none in our tests, it missed measured formation enthalpies by 0.05 eV per atom and volumes by 1.5% on average. Its competing phases and elements may have used any of our builds. Put on one zero, their energies agreed within 0.13 meV per atom in nine of ten, but about one magnetic run in fifty ended in another state."}, "notes": ["A learned potential took the relaxation's first steps, and DFT finished it. No distortion of lower symmetry was looked for, except any that an order of spins or orbitals brings, so the crystal may be unstable against one.", "The values with spin–orbit coupling rest on a further run, with no atom moved. All the others leave it out. In our tests on six compounds, our DFT code and VASP differed by 0.01 eV per atom on average in the coupling's effect on the formation energy.", "The hull is built from a list of measured and predicted phases of these elements, in the same method. Most of those were relaxed by a learned potential and then loosely by DFT, which in a few left the potential's cell as it was.", "In our tests the cohesive energies of 22 transition metals missed by 0.4 eV per atom on average, and a compound carries its elements' errors in proportion.", "The states at the Fermi level are averaged over about 0.1 eV.", "A label such as Sc1 counts that element's sites, in the structure's order.", "The formation energy is relative to hcp Sc (ferromagnetic in r²SCAN, unlike the real metal; the moments lower that metal by about 40 meV per Sc atom), bcc Ta and fcc Ir.", "Our list of phases has no other structure of this formula, so none was compared."], "structure": {"cell": {"a": 4.63, "c": 12.358}, "sites": [["Sc", "2a", 0, 0, 0], ["Sc", "4e", 0, 0, 0.2488], ["Ta", "2b", 0, 0, 0.5], ["Ir", "8g", 0, 0.5, 0.1212]], "relaxed_in": "r²SCAN", "before_relaxation": {"source": "a calculated one from the Alexandria database", "space_group": "I4/mmm", "cell": {"a": 4.644, "c": 12.459}, "sites": [["Sc", "2a", 0, 0, 0], ["Sc", "4e", 0, 0, 0.2491], ["Ta", "2b", 0, 0, 0.5], ["Ir", "8g", 0, 0.5, 0.1216]]}}, "values": {"formation_energy_eV_per_atom": -0.931, "energy_above_hull_meV_per_atom": 73, "cohesive_energy_eV_per_atom": 7.0, "band_gap_eV": 0.0, "states_at_fermi_level_per_eV_per_atom": 0.59, "unenhanced_sommerfeld_coefficient_mJ_per_K2_per_mol_of_atoms": 1.39, "density_g_per_cm3": 13.6, "volume_Å3_per_atom": 16.56, "magnetic_order": "none", "formation_energy_with_spin_orbit_eV_per_atom": -0.919, "band_gap_with_spin_orbit_eV": 0.0, "states_at_fermi_level_with_spin_orbit_per_eV_per_atom": 0.59, "dimensions_of_bonding": 3, "is_polar": false, "nearest_neighbours_Å": {"Sc–Ir": 2.76, "Ta–Ir": 2.76}, "neighbours": {"Sc1": "8 Ir at 2.76 Å, 2 Sc at 3.07 Å and 4 Ta at 3.27 Å", "Sc2": "8 Ir (4 at 2.80 and 4 at 2.82 Å), 5 Sc (1 at 3.07 and 4 at 3.27 Å) and 1 Ta at 3.10 Å", "Ta": "8 Ir at 2.76 Å and 6 Sc (2 at 3.10 and 4 at 3.27 Å)", "Ir": "6 Sc (2 at 2.76, 2 at 2.80 and 2 at 2.82 Å), 2 Ta at 2.76 Å and 6 Ir (1 at 2.99, 1 at 3.18 and 4 at 3.27 Å)"}, "lowest_mixture_of_other_formulas": [{"formula": "ScIr", "space_group": "Pm-3m", "share_of_atoms": 0.75, "formation_energy_eV_per_atom": -1.122, "structure_is_from": "the Materials Project"}, {"formula": "TaIr", "space_group": "Cmcm", "share_of_atoms": 0.25, "formation_energy_eV_per_atom": -0.652, "structure_is_by_analogy": true}], "energy_above_that_mixture_meV_per_atom": 73}, "notes_on_the_results": {"notes": ["The TaIr in the mixture lies 11 meV per atom below a measured form, which is in space group Pmma (COD 1523600).", "No lower state came from starting with parallel or opposed spins."]}, "run_times": {"relaxation_and_ground_state": ["The learned potential PET-MAD, first guess at the structure, which DFT may not use (8 atoms): 11 s on 4 vCPUs (Intel Xeon).", "Our DFT code, r²SCAN single point, 20 runs: from 7 s (8 atoms, 243 k-points, light settings) to 42 s (16 atoms, 128 k-points, spin-polarised, light settings) on 4 vCPUs (AMD EPYC), summing to 5.3 min.", "Our DFT code, r²SCAN relaxation (8 atoms, 256 k-points, 5 steps): 15 s on 4 vCPUs (AMD EPYC).", "Our DFT code, r²SCAN relaxation (8 atoms, 800 k-points, 4 steps): 11 s on 16 vCPUs (AMD EPYC).", "Our DFT code, r²SCAN single point with band energies (8 atoms, 400 k-points, bands at 153 k-points): 12 s on 4 vCPUs (AMD EPYC).", "Our DFT code, r²SCAN single point with density of states (8 atoms, 147 k-points, 1,176-point k-mesh for the density of states): 8 s on 4 vCPUs (AMD EPYC).", "Our DFT code, r²SCAN+SOC single point with density of states (8 atoms, 147 k-points, 1,176-point k-mesh for the density of states): 16 s on 16 vCPUs (AMD EPYC).", "Together these used 31 vCPU-minutes."]}}